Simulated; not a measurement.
{"formula": "Rb2Zn2OS2", "space_group": "C2/m", "property": "band gap", "method": {"name": "HSE06, without phonons or spin–orbit coupling, but for the values that name the coupling", "program": "dft", "known_error": "In our tests on 150 semiconductors to which it gave 1 to 4 eV, HSE06 missed the measured gap by 0.3 eV on average, and was up to about 1 eV too narrow in ionic ones."}, "structure": {"cell": {"a": 12.034, "b": 3.921, "c": 7.642, "beta": 121.25}, "sites": [["Rb", "4i", 0.445, 0, 0.685], ["Zn", "4i", 0.1746, 0, 0.0655], ["O", "2a", 0, 0, 0], ["S", "4i", 0.2017, 0, 0.767]], "relaxed_in": "r²SCAN", "starting_structure": "a calculated one from the Alexandria database"}, "values": {"band_gap_eV": 3.58, "gap_type": "direct", "valence_top_at": "Γ", "conduction_bottom_at": "Γ", "least_direct_gap_eV": 3.58, "band_gap_with_spin_orbit_eV": 3.57}, "ground_state": {"method": "r²SCAN", "program": "dft", "energy_above_hull_meV_per_atom": 27, "band_gap_eV": 2.89, "magnetic_order": "none"}, "notes_on_the_results": {"notes": ["The gap with spin–orbit coupling is HSE06's, less the 0.01 eV that the coupling takes from the gap in r²SCAN on this structure."]}, "run_times": {"this_property": ["HSE06 single point with band energies (7 atoms, 72 k-points, bands at 3 k-points): 9 s on 16 vCPUs (Intel Xeon).", "r²SCAN+SOC single point with band energies (7 atoms, 60 k-points, with a search for the band edges over many further k-points): 16 s on 16 vCPUs (Intel Xeon).", "Together these used 6.7 vCPU-minutes.", "Of these, the runs added for a study of the band edges with spin–orbit coupling (methods run: r²SCAN+SOC) used 4.3 vCPU-minutes.", "A calculation may also rest on runs that weren't added for it."]}}